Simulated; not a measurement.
{"step": "Si3H8* + F* → SiH3SiH2SiH2* + HF*", "face": "tetragonal WSi₂(112)", "about": "Part of a network of reactions for the thermal atomic layer deposition of WSi2 on itself. The slab was cut from the crystal at rev-vdW-DF2's lattice (a = 3.226, c = 7.858 Å), and is 8.4 Å thick, with its lowest 57% of atoms held and Si outermost. In rev-vdW-DF2 it had the lowest surface energy of 19 endings of 9 low-index faces that aren't polar, each in its smallest cell, at chemical potentials midway between those of the film's equilibria with its two neighbouring solids. In rev-vdW-DF2's tests of this slab with Cl, CO and an adatom, a finer k-mesh than the energies' moved an energy of adsorption by up to 0.005 eV (0.3%), a wider cell (where the site was the same) by 0.04 eV (2.4%), and more held layers by 0.09 eV (5.5%), where the percentages are of those energies' mean size. Its outer atoms shift off their symmetric places, in patterns that lie within 0.02 eV a cell of one another. The film is taken to be this form of the crystal, though it may grow in another, or be amorphous.", "method": "Plane-wave PAW DFT in our DFT code. rev-vdW-DF2 made the structures and vibrations, from starts that learned potentials proposed, and r²SCAN+rVV10, optB88-vdW and RPBE are single points on those structures. optB88-vdW is close kin to rev-vdW-DF2, so their agreement shows little, and RPBE has no dispersion, so it binds large fragments too weakly. A star marks what is adsorbed. Each fragment is alone in its cell on a clean face, where a film that grows is crowded and rough. Energies are electronic, with no zero-point energy unless they say so. The slab is W24Si60, with its lowest 48 atoms held, in a cell of 1.24 nm² by 27.5 Å, with a dipole correction. Its k-mesh is 2×2 shifted for structures and 3×3 for energies, which are extrapolated from a Gaussian smearing of 0.2 eV. Each energy had a search for lower electronic states. rev-vdW-DF2's also tested for a magnet, and the other methods have spin only where it found one. Wavenumbers are with the slab held still, so by the reduced mass the stretch of a bond to one of its atoms is too low, by up to about half where that atom is much the lighter. Reactants and products are each at their lowest found, and apart, from runs that aren't among those timed here. For a metal complex that any cycle doses, a whole silane, H2, O2, O3 and N2O, that is only among the forms in which it lands from the gas. Atoms count as bonded within 1.22 times the sum of their covalent radii plus 0.1 Å, and hollows of different stacking aren't told apart.", "search": "The learned potential PET-MAD began 18 scans and 40 guesses with the bonds half made, and refined the lowest, which it also tried at 24 other places. Another learned potential climbed from 32 copies of the lowest tops. DFT tried 4 of the lowest paths, and a lower one may exist. Moves between sites and conformers are taken to be faster than the step. One calculator jumped between all these structures, which is the likely cause of any warning on its trajectory's energy.", "known_errors": ["Against 15 barriers of small molecules on Ru, Rh, Ir and NiAl, derived from measurements (three are those of functionals that match molecular beams, one of them RPBE), the mean absolute error was 0.41 eV (46% of the mean size) in rev-vdW-DF2, 0.50 (55%) in r²SCAN+rVV10, 0.35 (39%) in optB88-vdW and 0.16 (18%) in RPBE. On average rev-vdW-DF2 put the 7 from the gas 0.56 eV (77%) too low, the 5 splittings on the surface 0.29 eV (31%) too low and the 3 recombinations 0.28 eV (22%) too high. In rev-vdW-DF2, 29 differences between them of over 0.2 eV (0.87 on average) were 58% off, and 86% had the right sign. So rev-vdW-DF2 missed our pass mark (0.2 eV and 25%, with differences under 50% off and 85% right in sign). RPBE met it. Trends between faces are barely tested. No measured case had a halogen, a precursor or a large ligand, or was on Mo or a silicide.", "A random 162 steps were searched again on PET-MAD alone, about three times as hard and from another seed. In rev-vdW-DF2 its top was over 0.1 eV lower (about 14% of a typical barrier) in 24, and that much higher in 11. Only 10 of the lower ones were converged saddles that lead to the products, and those were at most 0.5 eV lower.", "As a test of the program alone, VASP made r²SCAN+rVV10 single points on the same structures for 1099 steps of smaller fragments without spin. Its barriers differed from our DFT code's by a mean 0.004 eV (0.6% of their mean size), and by at most 0.03."], "outcome": "The top is a saddle that was converged on DFT's forces, with a negative curvature along its mode. DFT relaxations from its two sides gave the structures before and after it. Those could stop at 0.05 eV/Å, so either may be a shelf and no true minimum.", "top_above_the_reactants_eV": {"rev-vdW-DF2": 1.91, "r²SCAN+rVV10": 2.03, "optB88-vdW": 2.03, "RPBE": 2.1, "range": "0.19 eV, 9% of their mean size (0.12 eV without RPBE)"}, "reaction_energy_eV": {"rev-vdW-DF2": 0.82, "r²SCAN+rVV10": 0.86, "optB88-vdW": 0.91, "RPBE": 0.79, "range": "0.12 eV, 14% of their mean size (0.09 eV without RPBE)", "signs": "agree"}, "rates": {"about": "By transition-state theory, at kT/h over the highest in free energy of the top and the two sides, with no tunnelling, diffusion or count of equivalent paths. Where two fragments meet, a constant is per site, and is to be multiplied by both coverages. The adsorbate's atoms vibrate harmonically on a rigid slab, with imaginary modes and those under 50 cm⁻¹ raised to that, which understates the entropy of what is loosely bound.", "°C": [200, 300, 400], "forward": {"rev-vdW-DF2_zero_point_change_to_the_top_eV": -0.09, "rev-vdW-DF2_prefactor_over_the_top_at_300_°C_per_s": "4.7e+11", "log10_rate_constant_per_s": {"rev-vdW-DF2": [-7.6, -4.3, -1.9], "r²SCAN+rVV10": [-9.0, -5.4, -2.8], "optB88-vdW": [-9.0, -5.4, -2.8], "RPBE": [-9.7, -6.0, -3.3], "range": [2.1, 1.7, 1.4], "range_without_RPBE": [1.4, 1.1, 0.9]}}, "backward": {"rev-vdW-DF2_zero_point_change_to_the_top_eV": -0.12, "rev-vdW-DF2_prefactor_over_the_top_at_300_°C_per_s": "1.6e+11", "log10_rate_constant_per_s": {"rev-vdW-DF2": [1.0, 2.8, 4.0], "r²SCAN+rVV10": [0.1, 2.0, 3.4], "optB88-vdW": [0.6, 2.4, 3.7], "RPBE": [-1.4, 0.8, 2.3], "range": [2.4, 2.0, 1.7], "range_without_RPBE": [0.9, 0.8, 0.6]}}}, "in_rev-vdW-DF2": {"apart": {"Si3H8*": "no bond to the slab", "F*": "F to 1 Si", "HF*": "no bond to the slab", "SiH3SiH2SiH2*": "Si to 1 Si"}, "along_the_path": {"before": {"eV_against_the_top_on_the_structures_mesh": -1.15, "parting_Si1–H2_Å": 1.5, "forming_H2–F12_Å": 2.7, "bonded": "F to 1 Si"}, "top": {"eV_against_the_top_on_the_structures_mesh": 0.0, "parting_Si1–H2_Å": 1.84, "forming_H2–F12_Å": 1.25, "bonded": "Si to 1 Si; F to 1 Si"}, "after": {"eV_against_the_top_on_the_structures_mesh": -1.03, "parting_Si1–H2_Å": 2.93, "forming_H2–F12_Å": 0.94, "bonded": "Si to 1 Si"}}, "at_the_top": {"bonds_to_the_slab_Å": {"Si1–Si(s)": [2.53], "F12–Si(s)": [1.91]}, "own_bonds_Å": {"Si1–H2": 1.84, "Si1–H3": 1.51, "Si1–H4": 1.5, "Si1–Si5": 2.34, "Si5–H6": 1.5, "Si5–H7": 1.49, "Si5–Si8": 2.35, "Si8–H9": 1.5, "Si8–H10": 1.5, "Si8–H11": 1.5, "H2–F12": 1.25}, "bader_charge_e": -0.53, "bader_charges_e": {"Si1": 1.19, "Si5": 1.34, "Si8": 1.97, "F12": -0.77}, "work_function_eV": {"clean": 4.63, "with_it": 4.46}, "largest_move_of_a_slab_atom_Å": 0.4, "wavenumbers_cm-1": "1051i 39 50 73 87 101 120 129 163 190 269 354 370 384 405 441 477 483 570 587 641 665 825 839 871 891 897 908 995 2061 2111 2130 2135 2139 2141 2149", "structure_Å": "Si1 0.00 0.00 2.53; H2 -0.17 -1.58 1.61; H3 -0.39 -0.96 3.63; H4 1.47 0.23 2.60; Si5 -1.33 1.89 2.90; H6 -0.86 2.52 4.18; H7 -1.16 2.88 1.79; Si8 -3.54 1.12 3.18; H9 -3.76 -0.12 2.38; H10 -3.73 0.79 4.63; H11 -4.55 2.14 2.78; F12 0.06 -2.81 1.51; Si(s) -0.41 -0.22 0.04; Si(s) 0.31 -2.75 -0.38"}}, "notes": ["Si3H8* is taken as it lands from the gas, with no full bond from its Si to the slab. A form with one may be much lower, and may be the one in which it lands on another face."], "run_times": ["a search for a fragment's poses with the learned potential PET-MAD (95 atoms): 637 s on 16 vCPUs (AMD EPYC).", "a search for a step's saddles with the learned potential PET-MAD (96 atoms): 2,009 s on 16 vCPUs (AMD EPYC).", "rev-vdW-DF2 search for a saddle and its ends in our DFT code, with the learned potential PET-MAD choosing the steps, 2 runs (96 atoms): 757 to 1,246 s each on 16 vCPUs (AMD EPYC).", "rev-vdW-DF2 relaxation of a slab in our DFT code (84 atoms): 26 s on 16 vCPUs (AMD EPYC).", "rev-vdW-DF2 single point on a slab in our DFT code, with a search for lower electronic states, 3 runs (84 to 96 atoms): 15 to 348 s each on 16 vCPUs (AMD EPYC).", "r²SCAN+rVV10 single point on a slab in our DFT code, with a search for lower electronic states, 2 runs (84 to 96 atoms): 90 to 144 s each on 16 vCPUs (AMD EPYC).", "optB88-vdW single point on a slab in our DFT code, with a search for lower electronic states, 2 runs (84 to 96 atoms): 30 to 50 s each on 16 vCPUs (AMD EPYC).", "RPBE single point on a slab in our DFT code, with a search for lower electronic states, 2 runs (84 to 96 atoms): 39 to 42 s each on 16 vCPUs (AMD EPYC, Intel Xeon).", "searches for saddles and their ends with a learned potential, and not DFT (96 atoms): 24 s on one shared H100.", "rev-vdW-DF2 force constants of an adsorbate by finite differences in our DFT code, 2 runs (96 atoms): 473 to 564 s each on 16 vCPUs (AMD EPYC)."]}